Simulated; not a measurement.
{"step": "Ti(CH3)2* → Ti(CH3)* + CH3*", "face": "C54-TiSi₂(111)", "about": "Part of a network of reactions for the thermal atomic layer deposition of TiSi2 on itself. The slab was cut from the crystal at rev-vdW-DF2's lattice (a = 4.805, b = 8.267, c = 8.541 Å), and is 6.9 Å thick, with its lowest 42% of atoms held and Si outermost. In rev-vdW-DF2 it had the lowest surface energy of 26 endings of 9 low-index faces that aren't polar, each in its smallest cell, at chemical potentials midway between those of the film's equilibria with its two neighbouring solids. In rev-vdW-DF2's tests of this slab with Cl, CO and an adatom, a finer k-mesh than the energies' moved an energy of adsorption by up to 0.01 eV (1.1%), a wider cell (where the site was the same) by 0.006 eV (0.5%), and more held layers by 0.04 eV (3.5%), where the percentages are of those energies' mean size. The film is taken to be this form of the crystal, though it may grow in another, or be amorphous.", "method": "Plane-wave PAW DFT in our DFT code. rev-vdW-DF2 made the structures and vibrations, from starts that learned potentials proposed, and r²SCAN+rVV10, optB88-vdW and RPBE are single points on those structures. optB88-vdW is close kin to rev-vdW-DF2, so their agreement shows little, and RPBE has no dispersion, so it binds large fragments too weakly. A star marks what is adsorbed. Each fragment is alone in its cell on a clean face, where a film that grows is crowded and rough. Energies are electronic, with no zero-point energy unless they say so. The slab is Ti24Si48, with its lowest 30 atoms held, in a cell of 1.36 nm² by 25 Å, with a dipole correction. Its k-mesh is 2×2 shifted for structures and 3×3 for energies, which are extrapolated from a Gaussian smearing of 0.2 eV. Each energy had a search for lower electronic states. rev-vdW-DF2's also tested for a magnet, and the other methods have spin only where it found one. Wavenumbers are with the slab held still, so by the reduced mass the stretch of a bond to one of its atoms is too low, by up to about half where that atom is much the lighter. Reactants and products are each at their lowest found, and apart, from runs that aren't among those timed here. Atoms count as bonded within 1.22 times the sum of their covalent radii plus 0.1 Å, and hollows of different stacking aren't told apart.", "search": "The learned potential PET-MAD began 18 scans and 40 guesses with the bonds half made, and refined the lowest, which it also tried at 24 other places. Another learned potential climbed from 32 copies of the lowest tops. DFT tried 3 of the lowest paths, and a lower one may exist. Moves between sites and conformers are taken to be faster than the step. One calculator jumped between all these structures, which is the likely cause of any warning on its trajectory's energy.", "known_errors": ["Against 15 barriers of small molecules on Ru, Rh, Ir and NiAl, derived from measurements (three are those of functionals that match molecular beams, one of them RPBE), the mean absolute error was 0.41 eV (46% of the mean size) in rev-vdW-DF2, 0.50 (55%) in r²SCAN+rVV10, 0.35 (39%) in optB88-vdW and 0.16 (18%) in RPBE. On average rev-vdW-DF2 put the 7 from the gas 0.56 eV (77%) too low, the 5 splittings on the surface 0.29 eV (31%) too low and the 3 recombinations 0.28 eV (22%) too high. In rev-vdW-DF2, 29 differences between them of over 0.2 eV (0.87 on average) were 58% off, and 86% had the right sign. So rev-vdW-DF2 missed our pass mark (0.2 eV and 25%, with differences under 50% off and 85% right in sign). RPBE met it. Trends between faces are barely tested. No measured case had a halogen, a precursor or a large ligand, or was on Mo or a silicide.", "In all 26 whole reactions that were checked against tabulated enthalpies (of metal halides, carbonyls and RuO₄), all four methods put the way from the gaseous precursor to the film too far uphill, by a mean 1.6 to 1.9 eV a molecule (47% to 57% of the mean size). Their spread doesn't show this error, and how it's shared among the steps is unknown.", "A random 162 steps were searched again on PET-MAD alone, about three times as hard and from another seed. In rev-vdW-DF2 its top was over 0.1 eV lower (about 14% of a typical barrier) in 24, and that much higher in 11. Only 10 of the lower ones were converged saddles that lead to the products, and those were at most 0.5 eV lower.", "As a test of the program alone, VASP made r²SCAN+rVV10 single points on the same structures for 1099 steps of smaller fragments without spin. Its barriers differed from our DFT code's by a mean 0.004 eV (0.6% of their mean size), and by at most 0.03."], "outcome": "The top is a saddle that was converged on DFT's forces, with a negative curvature along its mode. DFT relaxations from its two sides gave the structures before and after it. Those could stop at 0.05 eV/Å, so either may be a shelf and no true minimum. The saddle's mode hardly changes the reacting Ti–C distance, so it's mainly another motion, such as a turn, a slide or an approach to the slab.", "top_above_the_reactants_eV": {"rev-vdW-DF2": 0.52, "r²SCAN+rVV10": 0.55, "optB88-vdW": 0.56, "RPBE": 0.48, "range": "0.08 eV, 15% of their mean size (0.04 eV without RPBE)"}, "reaction_energy_eV": {"rev-vdW-DF2": -0.38, "r²SCAN+rVV10": -0.41, "optB88-vdW": -0.3, "RPBE": -0.42, "range": "0.12 eV, 32% of their mean size (0.11 eV without RPBE)", "signs": "agree"}, "rates": {"about": "By transition-state theory, at kT/h over the highest in free energy of the top and the two sides, with no tunnelling, diffusion or count of equivalent paths. Where two fragments meet, a constant is per site, and is to be multiplied by both coverages. The adsorbate's atoms vibrate harmonically on a rigid slab, with imaginary modes and those under 50 cm⁻¹ raised to that, which understates the entropy of what is loosely bound.", "°C": [200, 300, 400], "forward": {"rev-vdW-DF2_zero_point_change_to_the_top_eV": -0.05, "rev-vdW-DF2_prefactor_over_the_top_at_300_°C_per_s": "7.5e+12", "log10_rate_constant_per_s": {"rev-vdW-DF2": [7.9, 8.8, 9.4], "r²SCAN+rVV10": [7.5, 8.5, 9.2], "optB88-vdW": [7.4, 8.4, 9.1], "RPBE": [8.3, 9.1, 9.7], "range": [0.9, 0.7, 0.6], "range_without_RPBE": [0.5, 0.4, 0.3]}}, "backward": {"rev-vdW-DF2_zero_point_change_to_the_top_eV": -0.03, "rev-vdW-DF2_prefactor_over_the_top_at_300_°C_per_s": "3.9e+12", "log10_rate_constant_per_s": {"rev-vdW-DF2": [3.4, 5.0, 6.2], "r²SCAN+rVV10": [2.6, 4.4, 5.6], "optB88-vdW": [3.7, 5.3, 6.4], "RPBE": [3.4, 5.0, 6.2], "range": [1.1, 0.9, 0.8], "range_without_RPBE": [1.1, 0.9, 0.8]}}}, "in_rev-vdW-DF2": {"apart": {"Ti(CH3)2*": "Ti to 4 Si and 1 Ti; C to 1 Si", "Ti(CH3)*": "Ti to 4 Si and 2 Ti", "CH3*": "C to 1 Si"}, "along_the_path": {"before": {"eV_against_the_top_on_the_structures_mesh": -0.5, "parting_Ti1–C6_Å": 2.12, "bonded": "Ti to 4 Si and 1 Ti; C to 1 Si"}, "top": {"eV_against_the_top_on_the_structures_mesh": 0.0, "parting_Ti1–C6_Å": 2.15, "bonded": "Ti to 3 Si and 2 Ti"}, "after": {"eV_against_the_top_on_the_structures_mesh": -0.92, "parting_Ti1–C6_Å": 3.88, "bonded": "Ti to 4 Si and 2 Ti; C to 1 Si"}}, "at_the_top": {"bonds_to_the_slab_Å": {"Ti1–Si(s)": [2.62, 2.64, 2.74], "Ti1–Ti(s)": [2.9, 3.36]}, "own_bonds_Å": {"Ti1–C2": 2.11, "C2–H3": 1.11, "C2–H4": 1.1, "C2–H5": 1.11, "Ti1–C6": 2.15, "C6–H7": 1.09, "C6–H8": 1.12, "C6–H9": 1.1}, "bader_charge_e": 0.51, "bader_charges_e": {"Ti1": 1.41, "C2": -0.45, "H3": -0.01, "H4": 0.01, "H5": -0.01, "C6": -0.47, "H7": 0.03, "H8": -0.01, "H9": 0.02}, "work_function_eV": {"clean": 4.68, "with_it": 4.52}, "d_band_centre_of_the_bonded_atoms_when_clean_eV": 1.08, "largest_move_of_a_slab_atom_Å": 0.15, "wavenumbers_cm-1": "86i 69 88 101 132 170 181 197 217 347 385 431 472 539 584 1082 1113 1335 1350 1376 1391 2780 2867 2939 2956 3039 3055", "structure_Å": "Ti1 0.00 0.00 0.99; C2 0.66 1.39 2.43; H3 -0.13 1.30 3.20; H4 0.84 2.46 2.25; H5 1.59 0.93 2.82; C6 -0.23 -1.66 2.33; H7 -0.49 -2.72 2.37; H8 -1.15 -1.10 2.64; H9 0.57 -1.45 3.07; Ti(s) -0.36 -0.17 -1.88; Ti(s) 2.58 -0.87 -0.98; Si(s) 1.51 1.43 -0.64; Si(s) 0.88 -2.44 0.10; Si(s) -2.11 1.25 0.08"}}, "run_times": ["a search for a fragment's poses with the learned potential PET-MAD (81 atoms): 482 s on 16 vCPUs (AMD EPYC).", "a search for a step's saddles with the learned potential PET-MAD (81 atoms): 1,026 s on 16 vCPUs (AMD EPYC).", "rev-vdW-DF2 search for a saddle and its ends in our DFT code, with the learned potential PET-MAD choosing the steps, 4 runs (81 atoms): 173 to 2,846 s each on 16 vCPUs (AMD EPYC, Intel Xeon).", "rev-vdW-DF2 relaxation of a slab in our DFT code (72 atoms): 25 s on 16 vCPUs (AMD EPYC).", "rev-vdW-DF2 single point on a slab in our DFT code, with a search for lower electronic states, 3 runs (72 to 81 atoms): 14 to 375 s each on 16 vCPUs (AMD EPYC, Intel Xeon).", "r²SCAN+rVV10 single point on a slab in our DFT code, with a search for lower electronic states, 2 runs (72 to 81 atoms): 85 to 332 s each on 16 vCPUs (AMD EPYC, Intel Xeon).", "optB88-vdW single point on a slab in our DFT code, with a search for lower electronic states, 2 runs (72 to 81 atoms): 27 to 49 s each on 16 vCPUs (AMD EPYC).", "RPBE single point on a slab in our DFT code, with a search for lower electronic states, 2 runs (72 to 81 atoms): 19 to 36 s each on 16 vCPUs (AMD EPYC).", "searches for saddles and their ends with a learned potential, and not DFT (81 atoms): 41 s on one shared H100.", "rev-vdW-DF2 force constants of an adsorbate by finite differences in our DFT code, 2 runs (81 atoms): 355 to 612 s each on 16 vCPUs (AMD EPYC, Intel Xeon)."]}